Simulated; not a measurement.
{"property": "binding energies and charge levels of a defect pair", "host": "α-quartz SiO₂", "formula": "SiO2", "space_group": "P3_221", "defect": "B on a site of Si next to Mg on a site of Si", "symbol": "B_Si–Mg_Si", "method": "The defects' values and the gaps are calculated by DFT, and not measured. The main ones are the hybrid HSE06's, with PBE0's and r²SCAN's beside them where those were obtained. The program is the DFT code, a plane-wave PAW code, at 420 eV, with one mean-value k-point in each supercell. In every functional the cell is held at r²SCAN's lattice, and the host's sites and the distances between them are r²SCAN's. At each charge r²SCAN relaxed many starts in the small cell (sites, bonds made or broken, spins and random moves), and the best of those in the main cell. HSE06 then relaxed the best few at the charges that might be stable, with further starts where a carrier might settle on one atom. PBE0, whose gap is wider, relaxed HSE06's lowest states again. Charged cells have Kumagai and Oba's correction (Phys. Rev. B 89, 195205), by our own code, with the static permittivity. Band edges are the perfect crystal's in the same functional, a hybrid's from a coarse mesh plus r²SCAN's change to a fine one, and they aren't shifted to the measured gap. As a check of the size, r²SCAN's lowest structures were relaxed again in the large cell. There is no spin–orbit coupling, dispersion term or vibrational energy. Each run's spin is collinear and fixed. Open shells with no net spin were tried only on dangling bonds in a covalent crystal, or where some moments had turned over by themselves. Holes on separate anions were mostly tried only with parallel spins, so their net spin is undecided.", "known_error": "Against 60 measured levels of pairs, most of them in Si and none a deep one in an oxide, this method's HSE06 missed by 0.09 eV on average and by at most 0.42, so close levels or spins may be in the wrong order, and 14 of the 60 came out metastable or at or beyond a band's edge. Against 18 measured binding energies HSE06 missed by 0.21 eV on average and by at most 0.74, nearly always binding too strongly. Other functionals' values weren't checked against measurements. Levels in wide-gap oxides and nitrides are probably less sure, since they move with the share of exact exchange. The large cell moved about 95% of r²SCAN's levels and bindings by 0.09 eV or less, though it tends to move a layered host's further. Searching 61 defects again, with three times the random moves, found a lower state in HSE06 for 5 of them, by 0.2 to 0.5 eV, and at 7 of 183 stable charges.", "definitions": "The two parts are nearest neighbours of their kinds of site, and an interstitial lies beside its partner or on an atom beside it. A binding energy is the separate parts' energy less the pair's, so it's positive where they attract. At a fixed charge the parts share it in the cheapest way that their counted states allow, which may leave a hole (h⁺) or an electron (e⁻) to the crystal. At a given Fermi level each has its own stable charge, and electrons come and go at that level. A neutral defect is the lowest of its neutral state and its charged ones with their carriers given to the crystal, at the band's edge or self-trapped. Each charge has the lowest sites, shape and spin that were found for it, so a level may join states on unlike sites. Levels are thermodynamic. Stable charges, structures and unlabelled values are HSE06's. A level at or just beyond an edge is of a localised state, and may lie inside the real gap, above all where HSE06's is too narrow. Another functional's values are for the same charges, from its own valence band, and may lie outside its own gap. They're left out where no such state was obtained in it, or its lowest isn't counted. A state isn't counted if a carrier has over 30% of its weight spread on the far half of the atoms, so shallow, hydrogen-like levels are missing, and such a donor or acceptor shows as charged across the gap. Nor is one in which the host breaks down at an extreme charge, by joining its anions with more holes than the parts bring or by further atoms leaving their sites, though most that have a milder charge's shape do count, as do most pairs with v_O at +2. Such states weren't searched in full. A state's energy is its cell's less the perfect cell's, with its electrons exchanged at the valence band's top and no reservoir for its atoms. Its nearest atoms are in Å from its middle. An atom's moment is the spin in its share of the cell, which can be a neighbour's dangling bond's. A small v is a vacancy.", "notes_with_values_in_HSE06_unless_they_name_another_method": ["Some of these results are doubtful; see the notes after them."], "band_gap_eV": {"HSE06": 7.78, "PBE0": 8.55, "r2SCAN": 6.6}, "binding_energies": {"at_fixed_charge": [{"reaction": "B_Si(+1) + Mg_Si(+1) → B_Si–Mg_Si(+2)", "doubt": "Undecided, since in HSE06 it would move by +1.0 eV with the rearranged states that aren't counted.", "binding_eV": {"HSE06": 1.72, "r2SCAN": 1.28, "r2SCAN_in_the_large_cell": 1.26}}, {"reaction": "B_Si(0) + Mg_Si(0) → B_Si–Mg_Si(0)", "binding_eV": {"HSE06": 2.96, "PBE0": 2.95, "r2SCAN": 2.42, "r2SCAN_in_the_large_cell": 2.45}}, {"reaction": "B_Si(-1) + Mg_Si(0) → B_Si–Mg_Si(-1)", "binding_eV": {"HSE06": 1.59, "PBE0": 1.59, "r2SCAN": 1.23, "r2SCAN_in_the_large_cell": 1.24}}, {"reaction": "B_Si(-1) + Mg_Si(-1) → B_Si–Mg_Si(-2)", "binding_eV": {"HSE06": 0.32, "PBE0": 0.33, "r2SCAN": 0.01, "r2SCAN_in_the_large_cell": -0.01}}, {"reaction": "B_Si(-1) + Mg_Si(-2) → B_Si–Mg_Si(-3)", "binding_eV": {"HSE06": -1.86, "PBE0": -1.86, "r2SCAN": -2.03, "r2SCAN_in_the_large_cell": -2.03}}], "by_fermi_level_in_HSE06": [{"fermi_level": "the valence band's top", "reaction": "B_Si(+1) + Mg_Si(+1) → B_Si–Mg_Si(+2)", "binding_eV": {"HSE06": 1.72}}, {"fermi_level": "mid-gap", "reaction": "B_Si(-1) + Mg_Si(-2) → B_Si–Mg_Si(-2) + e⁻", "binding_eV": {"HSE06": -0.55}}, {"fermi_level": "the conduction band's bottom", "reaction": "B_Si(-1) + Mg_Si(-2) → B_Si–Mg_Si(-3)", "binding_eV": {"HSE06": -1.86}}], "between_neutral_defects_in_HSE06": {"binding_eV": {"HSE06": 2.96}, "with_their_carriers_in_the_crystal": []}}, "stable_charges_in_HSE06": [2, 0, -1, -2, -3], "charge_transition_levels": [{"transition": "(+2/0)", "above_valence_band_eV": {"HSE06": 0.1, "PBE0": 0.49, "r2SCAN": -0.55, "r2SCAN_in_the_large_cell": -0.58}, "below_conduction_band_in_HSE06_eV": 7.69}, {"transition": "(0/-1)", "above_valence_band_eV": {"HSE06": 3.26, "PBE0": 3.66, "r2SCAN": 2.36, "r2SCAN_in_the_large_cell": 2.39}, "below_conduction_band_in_HSE06_eV": 4.52}, {"transition": "(-1/-2)", "above_valence_band_eV": {"HSE06": 3.41, "PBE0": 3.8, "r2SCAN": 2.42, "r2SCAN_in_the_large_cell": 2.44}, "below_conduction_band_in_HSE06_eV": 4.37}, {"transition": "(-2/-3)", "above_valence_band_eV": {"HSE06": 5.2, "PBE0": 5.6, "r2SCAN": 4.49, "r2SCAN_in_the_large_cell": 4.46}, "below_conduction_band_in_HSE06_eV": 2.58}], "levels_of_metastable_charges_between": [{"transition": "(+2/+1)", "above_valence_band_eV": {"HSE06": 0.4, "r2SCAN": -0.39}, "below_conduction_band_in_HSE06_eV": 7.38}], "parts_alone": {"B_Si": {"stable_charges_in_HSE06": [1, 0, -1], "charge_transition_levels": [{"transition": "(+1/0)", "above_valence_band_eV": {"HSE06": 0.26, "PBE0": 0.63, "r2SCAN": -0.12, "r2SCAN_in_the_large_cell": -0.11}, "below_conduction_band_in_HSE06_eV": 7.52}, {"transition": "(0/-1)", "above_valence_band_eV": {"HSE06": 1.89, "PBE0": 2.29, "r2SCAN": 1.17, "r2SCAN_in_the_large_cell": 1.18}, "below_conduction_band_in_HSE06_eV": 5.89}]}, "Mg_Si": {"stable_charges_in_HSE06": [1, 0, -1, -2], "charge_transition_levels": [{"transition": "(+1/0)", "above_valence_band_eV": {"HSE06": 1.17, "r2SCAN": 0.16, "r2SCAN_in_the_large_cell": 0.15}, "below_conduction_band_in_HSE06_eV": 6.62}, {"transition": "(0/-1)", "above_valence_band_eV": {"HSE06": 2.14, "PBE0": 2.54, "r2SCAN": 1.19, "r2SCAN_in_the_large_cell": 1.19}, "below_conduction_band_in_HSE06_eV": 5.65}, {"transition": "(-1/-2)", "above_valence_band_eV": {"HSE06": 3.03, "PBE0": 3.41, "r2SCAN": 2.46, "r2SCAN_in_the_large_cell": 2.44}, "below_conduction_band_in_HSE06_eV": 4.76}]}}, "states": [{"method": "HSE06", "charge": 3, "stable_for_fermi_levels_eV": null, "net_spin_μB": 2, "structure": "One B lies 0.76 Å from a 4-fold site of Si, with 3 O at 1.30 to 1.50 Å. One Mg lies between the sites, with 5 O at 1.98 to 2.18 Å. One O lies 0.91 Å from a 2-fold site of O, with 1 O at 1.30 Å and 1 B at 1.50 Å. A 2-fold site of O is empty, 2.14 Å from the B, 3.31 Å from the Mg and 2.29 Å from the O. A 4-fold site of Si is empty, 3.38 Å from the B, 1.75 Å from the Mg and 3.88 Å from the O. The two empty sites are 1.62 Å apart. Its largest moments, in μB, are 0.90 on O, 0.88 on O, 0.86 on O, -0.50 on O and -0.43 on O. With opposed moments it may be a broken-symmetry stand-in, in which case the true spin state and the gaps to other spins may differ.", "energy_eV": {"HSE06": -797.562}, "of_which_Kumagai_Oba_correction_eV": 2.79}, {"method": "HSE06", "charge": 2, "stable_for_fermi_levels_eV": [0.0, 0.1], "net_spin_μB": 3, "structure": "One B lies 0.75 Å from a 4-fold site of Si, with 3 O at 1.30 to 1.51 Å. One Mg lies between the sites, with 5 O at 1.88 to 2.33 Å. One O lies 0.89 Å from a 2-fold site of O, with 1 O at 1.30 Å and 1 B at 1.51 Å. A 2-fold site of O is empty, 2.13 Å from the B, 3.25 Å from the Mg and 2.26 Å from the O. A 4-fold site of Si is empty, 3.38 Å from the B, 1.68 Å from the Mg and 3.85 Å from the O. The two empty sites are 1.62 Å apart. Its largest moments, in μB, are 0.88 on O, 0.52 on O, 0.49 on O, 0.45 on O and 0.43 on O.", "energy_eV": {"HSE06": -798.078}, "of_which_Kumagai_Oba_correction_eV": 1.154, "nearest_atoms": ["O 1.52 -0.94 1.70", "B 0.52 -1.70 0.87", "Mg -1.89 1.37 -1.85", "O 2.74 -1.20 1.35", "O -0.57 -1.76 1.57", "O 0.89 -2.23 -0.27", "O 0.01 1.70 -2.10", "O -1.48 2.07 -0.15", "O -1.45 -0.55 -1.58", "O -2.51 2.75 -3.26"], "next_state_found": {"method": "HSE06", "higher_by_eV": {"HSE06": 0.0}, "net_spin_μB": 1, "structure": "One B lies 0.75 Å from a 4-fold site of Si, with 3 O at 1.30 to 1.51 Å. One Mg lies between the sites, with 5 O at 1.88 to 2.33 Å. One O lies 0.88 Å from a 2-fold site of O, with 1 O at 1.30 Å and 1 B at 1.51 Å. A 2-fold site of O is empty, 2.13 Å from the B, 3.25 Å from the Mg and 2.26 Å from the O. A 4-fold site of Si is empty, 3.38 Å from the B, 1.68 Å from the Mg and 3.85 Å from the O. The two empty sites are 1.62 Å apart. Its largest moments, in μB, are 0.88 on O, 0.52 on O, -0.49 on O, 0.45 on O and -0.43 on O. With opposed moments it may be a broken-symmetry stand-in, in which case the true spin state and the gaps to other spins may differ."}}, {"method": "HSE06", "charge": 1, "stable_for_fermi_levels_eV": null, "net_spin_μB": 2, "structure": "One O lies 0.87 Å from a 4-fold site of Si, with 1 B at 1.45 Å, 1 O at 1.45 Å and 1 Mg at 2.04 Å. One B lies 0.59 Å from a 4-fold site of Si, with 3 O at 1.32 to 1.45 Å. One Mg lies 0.67 Å from a 4-fold site of Si, with 4 O at 1.88 to 2.04 Å. A 2-fold site of O is empty, 1.22 Å from the O, 2.01 Å from the B and 1.20 Å from the Mg. Its largest moments, in μB, are 0.85 on O, 0.54 on O and 0.43 on O.", "energy_eV": {"HSE06": -797.676}, "of_which_Kumagai_Oba_correction_eV": 0.286}, {"method": "HSE06", "charge": 0, "stable_for_fermi_levels_eV": [0.1, 3.26], "net_spin_μB": 1, "structure": "One O lies between the sites, with 1 O at 1.31 Å and 1 Mg at 2.13 Å. One Mg lies between the sites, with 4 O at 1.82 to 2.26 Å. One B lies 0.59 Å from a 4-fold site of Si, with 3 O at 1.36 to 1.38 Å. A 4-fold site of Si is empty, 1.27 Å from the O, 1.26 Å from the Mg and 3.63 Å from the B. A 2-fold site of O is empty, 1.22 Å from the O, 1.62 Å from the Mg and 2.20 Å from the B. The two empty sites are 1.61 Å apart. Its largest moments, in μB, are 0.64 on O and 0.34 on O.", "energy_eV": {"HSE06": -797.886}, "of_which_Kumagai_Oba_correction_eV": 0, "nearest_atoms": ["O 0.05 -0.49 -1.00", "Mg -1.07 0.90 0.15", "B 1.75 -0.52 1.54", "O -0.85 -1.18 -1.66", "O 2.70 -0.63 0.58", "O 0.95 -1.60 1.78", "O 1.50 0.66 2.20", "O -1.62 1.75 -1.36", "O -2.05 -0.46 0.92"], "next_state_found": {"method": "HSE06", "higher_by_eV": {"HSE06": 0.22}, "net_spin_μB": 1, "structure": "One B lies 0.50 Å from a 4-fold site of Si, with 3 O at 1.35 to 1.40 Å. One Mg lies 0.92 Å from a 4-fold site of Si, with 4 O at 1.81 to 2.34 Å. One O lies between the sites, with 1 O at 1.31 Å and 1 Mg at 2.17 Å. A 2-fold site of O is empty, 2.12 Å from the B, 1.41 Å from the Mg and 1.81 Å from the O. Its largest moments, in μB, are 0.66 on O and 0.30 on O."}}, {"method": "HSE06", "charge": -1, "stable_for_fermi_levels_eV": [3.26, 3.41], "net_spin_μB": 0, "structure": "One O lies between the sites, with 1 O at 1.53 Å, 1 Si at 1.81 Å and 1 Mg at 1.91 Å. One Mg lies 0.33 Å from a 4-fold site of Si, with 4 O at 1.83 to 2.03 Å. One B lies 0.58 Å from a 4-fold site of Si, with 3 O at 1.36 to 1.37 Å. A 2-fold site of O is empty, 1.75 Å from the O, 1.72 Å from the Mg and 2.19 Å from the B.", "energy_eV": {"HSE06": -794.623}, "of_which_Kumagai_Oba_correction_eV": 0.384, "nearest_atoms": ["O -0.13 -0.47 -1.40", "Mg -1.51 0.38 -0.38", "B 1.51 -0.31 1.67", "O 2.42 -0.41 0.67", "O 0.69 -1.37 1.90", "O 1.35 0.83 2.42", "O -1.49 -1.03 -1.83", "Si -0.24 -2.03 -2.30", "O -1.99 1.97 -1.15", "O -2.31 -0.36 1.09"], "next_state_found": {"method": "HSE06", "higher_by_eV": {"HSE06": 0.26}, "net_spin_μB": 0, "structure": "One B lies 0.57 Å from a 4-fold site of Si, with 3 O at 1.36 to 1.37 Å. One Mg lies 0.31 Å from a 4-fold site of Si, with 4 O at 1.81 to 1.99 Å. One O lies 0.95 Å from a 2-fold site of O, with 1 O at 1.52 Å, 1 Si at 1.76 Å and 1 Mg at 1.97 Å. A 2-fold site of O is empty, 2.19 Å from the B, 1.91 Å from the Mg and 3.27 Å from the O."}}, {"method": "HSE06", "charge": -2, "stable_for_fermi_levels_eV": [3.41, 5.2], "net_spin_μB": 1, "structure": "One B lies on a 4-fold site of Si, with 4 O at 1.44 to 1.47 Å. One Mg lies on a 4-fold site of Si, with 4 O at 1.87 to 2.01 Å. Those two atoms are 3.21 Å apart. Its largest moments, in μB, are 0.89 on O.", "energy_eV": {"HSE06": -791.215}, "of_which_Kumagai_Oba_correction_eV": 1.503, "nearest_atoms": ["B -0.47 1.21 0.94", "Mg 0.47 -1.21 -0.94", "O 0.90 1.32 1.37", "O -1.30 0.74 2.03", "O -0.91 2.46 0.32", "O -0.68 0.21 -0.12", "O 1.57 -1.78 0.46", "O 1.48 -0.59 -2.39", "O -0.69 -2.54 -1.58"], "next_state_found": {"method": "HSE06", "higher_by_eV": {"HSE06": 0.06}, "net_spin_μB": 1, "structure": "One B lies on a 4-fold site of Si, with 4 O at 1.44 to 1.47 Å. One Mg lies on a 4-fold site of Si, with 4 O at 1.86 to 2.01 Å. Those two atoms are 3.24 Å apart. Its largest moments, in μB, are 0.89 on O."}}, {"method": "HSE06", "charge": -3, "stable_for_fermi_levels_eV": [5.2, 7.78], "net_spin_μB": 0, "structure": "One O lies between the sites, with 1 B at 1.45 Å, 1 Si at 1.84 Å, 1 Mg at 2.00 Å and 1 O at 2.20 Å. One B lies 0.45 Å from a 4-fold site of Si, with 4 O at 1.45 to 1.50 Å and 1 Si at 2.31 Å. One Mg lies 0.46 Å from a 4-fold site of Si, with 4 O at 1.88 to 2.00 Å. A 2-fold site of O is empty, 1.22 Å from the O, 2.00 Å from the B and 1.31 Å from the Mg.", "energy_eV": {"HSE06": -786.016}, "of_which_Kumagai_Oba_correction_eV": 3.185, "nearest_atoms": ["O 0.01 -0.30 -0.63", "B -1.40 0.03 -0.68", "Mg 1.08 -0.21 1.06", "O -1.81 -0.94 -1.70", "O -1.66 1.43 -1.06", "O -2.08 -0.21 0.63", "Si -0.32 -1.65 -1.85", "O 0.66 -1.78 2.00", "O 2.95 -0.33 0.71", "O 1.14 1.20 2.41"], "next_state_found": {"method": "HSE06", "higher_by_eV": {"HSE06": 0.2}, "net_spin_μB": 0, "structure": "One B lies on a 4-fold site of Si, with 4 O at 1.36 to 1.53 Å. One Mg lies 0.32 Å from a 4-fold site of Si, with 4 O at 1.87 to 1.93 Å. Those two atoms are 2.94 Å apart."}}], "search": {"charges_tried": [-5, -4, -3, -2, -1, 0, 1, 2, 3], "r2SCAN_relaxations_in_the_small_cell": 531, "r2SCAN_relaxations_in_the_main_cell": 70, "HSE06_relaxations": 39}, "host_crystal": {"lattice": "relaxed in r²SCAN", "primitive_cell_Å": ["4.9208 0.0000 0.0000", "-2.4604 4.2615 0.0000", "0.0000 0.0000 5.4165"], "atoms_Å": ["Si 2.3079 0.0000 3.6110", "Si -1.1539 1.9987 1.8055", "Si 1.3064 2.2628 0.0000", "O -1.0889 3.1153 2.9720", "O 0.3069 1.7608 1.1665", "O 0.7820 3.6469 4.7775", "O 3.2424 0.6146 2.4444", "O 1.3715 1.1462 4.2499", "O 2.7673 2.5007 0.6389"], "static_permittivity_in_r2SCAN_xx_yy_zz": [4.4, 4.4, 4.6], "supercells": {"small": {"atoms": 72, "nearest_image_Å": 10.1}, "main": {"atoms": 144, "nearest_image_Å": 13, "matrix": [[-2, 1, 0], [-2, -3, 0], [2, 1, 2]], "k_point": [0.23, -0.23, -0.25]}, "large": {"atoms": 288, "nearest_image_Å": 16.9}}}, "notes_on_the_results": {"notes_with_values_in_HSE06_unless_they_name_another_method": ["B_Si–Mg_Si(+2) has another spin within 0.1 eV, so its spin is undecided.", "B_Si–Mg_Si(-3) has a charge correction of 3.2 eV, so its energy is less sure.", "B_Si–Mg_Si(+1) has a state in which atoms of the host have joined or left their sites to take the further holes, which isn't counted. It would lie under the less positive charges for a Fermi level below 1.67 eV.", "B_Si–Mg_Si(+2) has a state in which atoms of the host have joined or left their sites to take the further holes, which isn't counted. It would lie under the less positive charges for a Fermi level below 1.26 eV. The state that is given lies 2.32 eV above it.", "B_Si–Mg_Si(+3) has a state in which atoms of the host have joined or left their sites to take the further holes, which isn't counted. It would lie under the less positive charges for a Fermi level below 0.38 eV.", "B_Si(+2) has a state in which atoms of the host have joined or left their sites to take the further holes, which isn't counted. It would lie under the less positive charges for a Fermi level below 0.50 eV.", "Mg_Si(+1) has more of the host's atoms off their sites than at -2, so its further carriers may be held by the rearranged host as much as by the defect.", "Mg_Si(+1) wasn't searched in full, and its shape wasn't carried to further charges or to pairs, so a pair's binding against it may be too weak.", "Mg_Si(0) has more of the host's atoms off their sites than at -2, so its further carriers may be held by the rearranged host as much as by the defect.", "Mg_Si(+2) has a state in which atoms of the host have joined or left their sites to take the further holes, which isn't counted. It would lie under the less positive charges for a Fermi level below 1.37 eV."]}, "run_times": ["search of many r²SCAN relaxations, four at a time, in the small cell, 12 runs (72 atoms): 613 to 2,624 s each on 16 vCPUs (AMD EPYC, Intel Xeon).", "r²SCAN relaxation, in the main cell, 71 runs: 29 to 237 s each on 8 vCPUs (AMD EPYC, Intel Xeon).", "HSE06 band edges, in the primitive cell (9 atoms): 14 s on 32 vCPUs (AMD EPYC).", "r²SCAN band edges, in the primitive cell, 2 runs (9 atoms): 5 to 16 s each on 32 vCPUs (AMD EPYC).", "HSE06 relaxation, in the main cell, 40 runs: 5 to 26 s each on one H100.", "r²SCAN relaxation, in the large cell: 27 s on 32 vCPUs (AMD EPYC).", "r²SCAN relaxation, in the large cell, 5 runs: 6 to 11 s each on one H100.", "PBE0 relaxation, in the main cell, 6 runs: 5 to 10 s each on one H100.", "PBE0 band edges, in the primitive cell (9 atoms): 12 s on 32 vCPUs (AMD EPYC)."]}